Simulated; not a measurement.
{"formula": "CsCu2F7", "space_group": "C2/c", "property": "relaxed structure and formation energy", "method": {"name": "r²SCAN", "program": "dft", "known_error": "On oxides and halides in our tests, it missed measured formation enthalpies by 0.07 eV per atom and volumes by 1% on average. Its competing phases and elements may have used any of our builds. Put on one zero, their energies agreed within 0.13 meV per atom in nine of ten, but about one magnetic run in fifty ended in another state."}, "notes": ["A learned potential took the relaxation's first steps, and DFT finished it. No distortion of lower symmetry was looked for, except any that an order of spins or orbitals brings, so the crystal may be unstable against one.", "The hull is built from a list of measured and predicted phases of these elements, in the same method. Most of those were relaxed by a learned potential and then loosely by DFT, which in a few left the potential's cell as it was.", "In our tests the cohesive energies of 22 transition metals missed by 0.4 eV per atom on average, and a compound carries its elements' errors in proportion.", "A label such as F1 counts that element's sites, in the structure's order.", "The formation energy is relative to bcc Cs, fcc Cu and F₂ molecules.", "Our list of phases has no other structure of this formula, so none was compared.", "In our tests on oxides and fluorides of Cu or Ag that is beyond divalent, the gap in r²SCAN was typically 45 to 65% narrower than HSE06's, which may itself be too wide."], "values": {"formation_energy_eV_per_atom": -1.92, "energy_above_hull_meV_per_atom": 66, "cohesive_energy_eV_per_atom": 3.38, "band_gap_eV": 1.17, "gap_is_direct": false, "least_direct_gap_eV": 1.2, "density_g_per_cm3": 4.23, "volume_Å3_per_atom": 15.42, "magnetic_order": "none", "dimensions_of_bonding": 3, "is_polar": false, "nearest_neighbours_Å": {"Cu–F": 1.73, "Cs–F": 2.97}, "neighbours": {"Cs": "12 F at 2.97 to 3.44 Å [distorted CsF₁₂ anticuboctahedron; 2 more F at 3.93 Å]", "Cu": "6 F (4 at 1.73 to 1.84 and 2 at 2.40 to 2.47 Å)", "F1": "2 Cu at 1.84 Å (132° apart) and 2 Cs at 3.44 Å", "F2": "2 Cu at 1.75 and 2.40 Å (138° apart) and 1 Cs at 3.23 Å", "F3": "1 Cu at 1.73 Å and 2 Cs at 2.97 and 3.13 Å", "F4": "2 Cu at 1.76 and 2.47 Å (103° apart) and 2 Cs at 3.07 and 3.09 Å"}, "shortest_distances_of_other_pairs_Å": {"Cu–Cu": 3.33}, "lowest_mixture_of_other_formulas": [{"formula": "CsCuF4", "space_group": "P4/mmm", "share_of_atoms": 0.6, "formation_energy_eV_per_atom": -2.202, "structure_is_from": "our own calculations"}, {"formula": "CuF3", "space_group": "R-3c", "share_of_atoms": 0.4, "formation_energy_eV_per_atom": -1.662, "structure_is_from": "our own calculations"}], "energy_above_that_mixture_meV_per_atom": 66}, "structure": {"cell": {"a": 10.828, "b": 10.242, "c": 6.382, "beta": 119.38}, "sites": [["Cs", "4e", 0, 0.1935, 0.25], ["Cu", "8f", 0.1774, 0.3922, 0.8717], ["F", "4e", 0, 0.6806, 0.25], ["F", "8f", 0.1271, 0.4753, 0.4859], ["F", "8f", 0.1529, 0.0453, 0.0131], ["F", "8f", 0.2285, 0.2517, 0.7733]], "relaxed_in": "r²SCAN", "before_relaxation": {"source": "a guess, made by putting other elements into another crystal's structure, and relaxing or resizing it with learned potentials", "space_group": "C2/c", "cell": {"a": 10.776, "b": 10.216, "c": 6.826, "beta": 122.49}, "sites": [["Cs", "4e", 0, 0.1961, 0.25], ["Cu", "8f", 0.1828, 0.3938, 0.8694], ["F", "4e", 0, 0.678, 0.25], ["F", "8f", 0.1381, 0.4684, 0.4707], ["F", "8f", 0.143, 0.0452, 0.0269], ["F", "8f", 0.2276, 0.2503, 0.7796]]}}, "notes_on_the_results": {"notes": ["Through its 6 F, Cu shares an edge with 1 Cu, and corners with 3 Cu (Cu–F–Cu 132 to 138°). That count leaves out Cs.", "No lower state came from starting with parallel or opposed spins.", "The band gap is indirect, from Γ to a point near k = (0.57, 0.1, 0.01). The least direct gap lies at a point near k = (0.32, 0, −0.05). Here k is in the reciprocal axes of the conventional cell."]}, "run_times": {"relaxation_and_ground_state": ["The learned potential PET-MAD, first guess at the structure, which DFT may not use (20 atoms): 13 s on 4 vCPUs (AMD EPYC).", "r²SCAN single point, 3 runs (20 atoms): from 10 s (24 k-points, light settings) to 35 s (36 k-points, spin-polarised) on 4 vCPUs (Intel Xeon), summing to 69 s.", "r²SCAN single point (20 atoms, 120 k-points): 12 s on 16 vCPUs (Intel Xeon).", "r²SCAN relaxation (20 atoms, 36 k-points, 6 steps): 10 s on 16 vCPUs (Intel Xeon).", "r²SCAN single point with band energies, 2 runs (20 atoms, 36 k-points): 9 s (bands at 39 k-points) and 13 s (bands at 83 k-points) on 16 vCPUs (Intel Xeon).", "Together these used 17 vCPU-minutes."]}}